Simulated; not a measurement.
{"material": "amorphous La₅₉Si₄₁ oxide", "nominal_atomic_percent": {"La": 21.81, "O": 63.03, "Si": 15.16}, "how_its_cells_were_made": "The learned potential PET-MAD-S 1.6 cooled 6 melts of about 100 atoms (starting temperature 4000 to 4500 K) at 88 to 98 K/ps, with its pressure corrected to DFT's, to 45% of their starting temperature, and then to 300 K in a few ps. VASP, in r²SCAN+rVV10 without spin, then relaxed each glass's atoms and volume at 0 K. Springs kept the hot anions from pairing. So fast a quench leaves more disorder than a real glass has, and the composition may really crystallise or unmix.", "cell": "Number 3 of 6. One cell's values scatter about the glass's.", "atoms_in_the_cell": {"La": 22, "O": 65, "Si": 16}, "structure": {"method": "A learned potential's quench, last relaxed in r²SCAN+rVV10 by our DFT code.", "cubic_cell_side_angstrom": 11.421, "positions_angstrom": {"La": [[2.23, 6.93, 3.11], [6.22, 0.69, 8.38], [5.79, 9.72, 3.06], [2.08, 7.45, 8.9], [9.94, 5.77, 8.89], [10.7, 2.07, 8.36], [4.31, 6.57, 0.38], [10.65, 4.56, 2.35], [1.51, 3.77, 5.61], [5.51, 5.55, 8.56], [8.81, 1.16, 4.77], [4.8, 1.62, 0.68], [11.37, 7.5, 0.52], [2.29, 11.05, 9.52], [7.79, 7.19, 0.4], [1.7, 4.06, 10.53], [8.05, 3.49, 10.81], [4.92, 2.64, 5.28], [3.94, 9.67, 6.46], [8.04, 11.25, 0.29], [6.17, 6.16, 4.04], [10.72, 7.71, 5.33]], "O": [[3.74, 4.91, 5.55], [6.89, 2.11, 6.6], [1.72, 0.3, 2.92], [3.89, 6.99, 7.32], [4.29, 2.81, 2.95], [6.99, 2.71, 1.36], [3.8, 8.74, 1.94], [9.24, 9.13, 1.31], [2.64, 1.86, 4.91], [0.16, 2.97, 0.88], [6.91, 2.35, 3.98], [9.36, 6.06, 6.37], [11.03, 4.21, 7.18], [1.96, 4.34, 3.16], [3.61, 1.8, 9.86], [3.22, 11.07, 0.44], [9.6, 5.73, 0.56], [6.35, 7.59, 2.15], [9.21, 2.63, 2.88], [1.38, 9.5, 1.52], [6.47, 4.68, 6.08], [1.74, 10.86, 5.35], [9.13, 8.39, 3.92], [7.78, 4.06, 8.32], [3.34, 3.77, 0.79], [3.54, 5.65, 9.82], [6.04, 11.12, 1.34], [2.14, 3.11, 8.03], [11.23, 1.45, 5.58], [10.31, 3.74, 9.78], [6.55, 8.22, 5.18], [9.55, 7.9, 10.08], [0.84, 0.4, 7.72], [6.63, 5.38, 10.72], [2.95, 8.64, 10.89], [9.59, 1.5, 11.05], [9.96, 10.22, 8.77], [7.2, 10.13, 9.75], [1.68, 6.49, 5.78], [11.29, 0.26, 1.06], [6.46, 8.29, 7.85], [3.91, 7.52, 4.81], [10.88, 4.69, 4.67], [4.06, 11.11, 4.25], [0.46, 9.13, 10.12], [8.88, 3.45, 5.95], [4.78, 10.07, 8.83], [11.4, 6.94, 2.98], [8.62, 9.19, 6.68], [6.73, 1.53, 10.44], [0.69, 1.47, 10.25], [3.93, 1.04, 7.38], [4.25, 5.47, 2.6], [0.53, 6.04, 9.94], [1.94, 6.33, 0.92], [8.3, 10.79, 3.14], [5.79, 7.9, 10.31], [6.33, 10.51, 6.39], [11.03, 7.89, 7.91], [2.3, 9.47, 7.82], [8.89, 0.5, 7.22], [10.9, 10.2, 3.17], [4.83, 3.35, 8.04], [10.74, 10.33, 6.15], [7.71, 4.78, 2.92]], "Si": [[9.5, 10.44, 7.24], [3.32, 6.45, 5.9], [7.45, 3.62, 6.8], [7.64, 3.16, 2.76], [10.0, 4.64, 6.0], [9.36, 9.57, 2.89], [0.49, 0.11, 6.19], [3.4, 4.04, 2.41], [7.0, 9.04, 6.47], [0.62, 10.81, 2.18], [11.14, 1.61, 0.13], [2.95, 9.53, 0.82], [2.61, 0.38, 4.29], [10.6, 8.79, 9.21], [6.02, 9.11, 9.28], [3.56, 2.37, 8.32]]}}, "density": {"method": "The volume that VASP's r²SCAN+rVV10 gave after the learned potential's quench.", "known_error": "It was 4% from the measured density (root mean square) in 45 oxide glasses and dense films.", "g_per_cm3": 5.07}, "thermal_conductivity": {"method": "Calculated by the harmonic theory of Allen and Feldman, in r²SCAN+rVV10 without spin, by our plane-wave PAW DFT code. That relaxed the cell's atoms again at its volume, to 0.003 eV/Å, and found its force constants by perturbation theory, at 500 eV and Γ. They were interpolated to 4×4×4 wavevectors, with the long-ranged forces of the Born charges. A mode's diffusivity sums its couplings to the others by the heat flux, and we gave that sum's delta function a Gaussian's standard deviation of 1 meV, which is four spacings of the lower half of the modes. The modes have Bose–Einstein statistics, and the structure is frozen at every temperature. Anharmonicity, the long free paths of sound waves, any electrons' heat and a film's interfaces are left out.", "known_error": "It usually reads low, and it failed its check on films. For about 55 bulk oxide glasses at room temperature, it gave a median 0.8 of the measured value, and 0.65 to 1.1 for eight in ten. About a quarter of those were measured as diffusivities, which we multiplied by our own heat capacities. For 19 oxide and nitride films the median was 0.8 too, but that range was 0.5 to 1.6, and it predicted the changes between one laboratory's films no better than assuming none. In–Zn and In–Ga–Zn oxides read 0.45 to 0.75, and no oxide of Hf or Zr could be checked. Other temperatures are nearly unchecked, and the cold values can be much lower still, as Si₃N₄'s was at 100 K.", "at_300_k_w_per_m_k": 0.649, "along_x_y_and_z_at_300_k_w_per_m_k": [0.656, 0.626, 0.666], "by_temperature_w_per_m_k": {"100 K": 0.368, "150 K": 0.483, "200 K": 0.56, "250 K": 0.612, "300 K": 0.649, "400 K": 0.697, "500 K": 0.724, "600 K": 0.741}}, "dielectric_response": {"method": "Perturbation theory in r²SCAN+rVV10 by our DFT code, on a shifted 2×2×2 mesh, with the ions' part from the harmonic modes at Γ. One soft mode can dominate that part in a cell.", "known_error": "These weren't themselves checked against measurements. In 356 oxide cells both constants were a median 2% above those of a method in VASP, whose static constant erred by about 25% against measured oxides. That one was 1.6 to 1.8 times too high for five of nine films with much La or Zr, and only 0.4 to 0.6 of the four highest measured constants, those of Nb₂O₅, SrTa₂O₆, LaLuO₃ and a bismuth borate.", "electronic_dielectric_constant": 3.5, "static_dielectric_constant": 17.4, "mean_born_charges_e": {"La": 4.03, "O": -2.15, "Si": 3.19}}, "run_times": ["r²SCAN+rVV10 relaxation, perturbation theory with a field and Allen–Feldman sums in our DFT code (103 atoms): 782 s on 16 vCPUs (AMD EPYC)."]}